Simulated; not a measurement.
{"formula": "V(C4O4)(OH)·3H2O", "space_group": "P-1", "property": "effective masses", "method": {"name": "r²SCAN+U+rVV10 without spin–orbit coupling or phonons, as the bare bands' conductivity masses, averaged over each edge's carriers at 300 K", "program": "The DFT code and BoltzTraP2 26.3.1"}, "notes": ["A carrier's mass is the harmonic mean over directions.", "The distance to the next band is the least at one k-point, among the states within 0.1 eV of the edge.", "A density-of-states mass is that of one band with both spins which would hold as many carriers.", "The moments are held in their order, which a real crystal may have lost at 300 K. Another order, even of nearly the same energy, can halve or double a heavy mass.", "Values are capped at 50 mₑ. A heavier mass is only rough, and the interpolation's noise can make it far too light.", "These masses can depend strongly on the U, and with the same U two codes differed by a quarter in one of our tests. Real carriers in such a crystal may hop as small polarons, which are left out.", "Coordinates of k are in the reciprocal axes of the conventional cell.", "The remaining notes are on the crystal's structure and ground state.", "In our tests on oxides, the gap in r²SCAN with a U missed measured ones by 0.5 eV on average, and was about as often too wide as too narrow.", "r²SCAN+U+rVV10 can choose the wrong magnetic order, or give one to a crystal that really has none."], "caution": "Some of these results are doubtful; see the notes after them.", "values": {"electron_mass_mₑ": "over 50", "electron_masses_by_direction_mₑ": {"at 12° from [10−1]": 49, "at 14° from [101]": "over 50", "at 10° from the normal to the ac plane": "over 50"}, "electron_density_of_states_mass_mₑ": 15, "effective_density_of_conduction_states_at_300_K_per_cm3": 1.5e+21, "conduction_bottom_at": "zone-boundary point k = (0.5, −0.5, 0.5)", "distance_to_the_next_conduction_band_of_its_spin_eV": 0.02, "distance_to_the_conduction_bottom_of_the_other_spin_eV": 0.88, "hole_mass_mₑ": 5.2, "hole_masses_by_direction_mₑ": {"at 10° from [10−1]": 2.4, "at 12° from [111]": 7.3, "at 18° from [1−10]": 35}, "hole_density_of_states_mass_mₑ": 5.6, "effective_density_of_valence_states_at_300_K_per_cm3": 3.3e+20, "valence_top_at": "near k = (0.35, −0.52, 0.37)", "distance_to_the_next_valence_band_of_its_spin_eV": 0.05, "distance_to_the_valence_top_of_the_other_spin_eV": 0.41}, "structure": {"cell": {"a": 7.335, "b": 7.265, "c": 8.183, "alpha": 105.64, "beta": 96.77, "gamma": 112.16}, "sites": [["V", "2i", 0.1948, 0.1942, 0.1061], ["H", "2i", 0.0829, 0.8393, 0.1504], ["H", "2i", 0.1104, 0.4852, 0.78], ["H", "2i", 0.1665, 0.7127, 0.915], ["H", "2i", 0.2867, 0.5538, 0.0495], ["H", "2i", 0.3634, 0.6142, 0.2607], ["H", "2i", 0.4145, 0.7067, 0.7853], ["H", "2i", 0.4724, 0.2268, 0.3685], ["C", "2i", 0.0705, 0.878, 0.644], ["C", "2i", 0.1453, 0.8781, 0.4851], ["C", "2i", 0.2538, 0.0674, 0.7466], ["C", "2i", 0.3272, 0.0743, 0.5896], ["O", "2i", 0.0767, 0.8813, 0.0453], ["O", "2i", 0.0767, 0.7653, 0.3282], ["O", "2i", 0.0935, 0.2346, 0.3291], ["O", "2i", 0.2237, 0.6148, 0.8633], ["O", "2i", 0.2743, 0.5001, 0.1482], ["O", "2i", 0.3254, 0.1894, 0.9032], ["O", "2i", 0.4546, 0.2366, 0.2492], ["O", "2i", 0.4782, 0.204, 0.5612]], "relaxed_in": "r²SCAN+U+rVV10 (U = 1 eV on V)", "starting_structure": "a measured one from the Crystallography Open Database"}, "ground_state": {"method": "r²SCAN+U+rVV10", "program": "dft", "energy_above_hull_meV_per_atom": 134, "magnetic_order": "ferromagnetic", "kind_of_order_is_decided_in_this_method": false}, "notes_on_the_results": {"notes": ["The conduction band comes within 0.02 eV of its bottom at a point near k = (0.35, −0.52, 0.37) too.", "Electrons, whose edge lies at the zone-boundary point k = (0.5, −0.5, 0.5): 49.2 mₑ at 12° from [10−1], 97 at 14° from [101] and 160 at 10° from the normal to the ac plane, with a harmonic mean of 81. Their band comes within 0.02 eV of that edge at a point near k = (0.35, −0.52, 0.37), where the gap counts as direct. Their density-of-states mass, that of one band with both spins which would hold as many carriers as all their valleys do, is 15.1 mₑ. At the edge's own wavevector, the next band of its spin lies 0.09 eV higher. Among the states within 0.1 eV of the edge, that vertical distance falls to about 0.02 eV. The other spin's edge lies about 0.88 eV higher.", "HSE06 puts the valence top at zone-boundary point k = (0.5, −0.5, 0.5), so the holes' masses may differ from these.", "The gap of these bands, 1.68 eV, is well under HSE06's, 3.04, but HSE06 can overstate the gaps of such compounds, so either may be the nearer.", "The remaining notes are on the crystal's structure and ground state.", "Its volume ends 5% smaller than in the measured structure from which it began. The calculation leaves out thermal and zero-point expansion.", "The magnetic order is undecided, since the lowest states are too close to rank with confidence.", "The gap depends on the order: in r²SCAN+U+rVV10 and on the same k-points, another state, with opposed spins and no net moment, has a gap that is 0.06 eV wider."], "on_the_method": {"known_error": "We have no test on magnets or on crystals of molecules or on bands as narrow as its electrons' and holes', whose masses depend strongly on the functional and the U, and whose real carriers often hop as small polarons."}}, "run_times": {"this_property": ["r²SCAN+U+rVV10 single point with band energies, 6 runs (40 atoms, 100 k-points, spin-polarised): from 15 s (bands at 2 k-points) to 2.7 min (bands at 320 k-points) on 16 vCPUs, summing to 8.7 min.", "BoltzTraP2, band interpolation and Boltzmann transport (40 atoms, 6 bands, 392 irreducible k-points): 7 s on 4 vCPUs (AMD EPYC).", "Together these used 2.3 vCPU-hours."]}}